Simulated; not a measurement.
{"title": "A matched pair for the selective deposition of HfO₂: Hf(MeCp)₂Me(OMe), with no inhibitor, on Cu(111) and on methylated SiO₂", "precursor": "Hf(MeCp)₂Me(OMe) [methoxo(methyl)bis(methylcyclopentadienyl)hafnium]", "series": ["Selective deposition: each precursor, with no inhibitor, on two surfaces. The first is bare Cu(111), and the second is amorphous SiO₂ with 4.1 Si–CH₃ per nm²", "Selective deposition: Hf(MeCp)₂Me(OMe) [methoxo(methyl)bis(methylcyclopentadienyl)hafnium], with no inhibitor, on two surfaces. The first is bare Cu(111), and the second is each member in turn"], "method": "Plane-wave PAW DFT, on periodic slabs. Learned potentials quenched any glass and proposed the poses and paths, and r²SCAN+rVV10 refined the lowest, so it gives the structures, bond lengths and charges. The other functionals' energies are single points on those structures, with hybrids only where the slab has a gap. A lower pose or path may exist, and only a few sorts of first reaction were searched.", "known_errors": "Such calculations failed our test of whether they predict a measured selectivity. A kinetic rule, which we fixed beforehand, turned their energies into a call of growth on one surface, on the other, or with no selectivity. It was right for 22 of 50 published cases (44%), where always saying “no selectivity” is right for 25. Of the 25 selective cases it got 6 and had 3 backwards, and it called 9 of the other 25 selective. Where all the functionals agreed it was right for 19 of 38. On 24 further cases it got 11, as does that same guess. This tests the slabs, the energies and that rule together, and says nothing of any one energy's accuracy. The simpler comparisons of rates that are given here weren't tested themselves, and neither they nor the methods' agreement should be read as a forecast of whether or where a film grows. Each surface is one small, ideal patch, which is taken to stay as it is. A rate is that of the most reactive site that was found, however scarce, so a face with few such sites can seem as reactive as one with many. Steps, grain boundaries, dirt, later reactions, the precursor's decomposition in the gas and the growth of nuclei are left out, so a ratio of first steps' rates isn't a film's selectivity. This method's transition states missed our check against measurements: r²SCAN+rVV10 put 18 of 19, mostly of small molecules on silicon and metals, lower against the gas than experiments do, and was off by 0.38 eV on average (76% of their mean size, or 3.7 decades in a rate at 250 °C), and rev-vdW-DF2 by 0.30 eV (59%). A second check judged r²SCAN+rVV10's mean errors by pass marks that we fixed beforehand. Its measurements are mostly of small molecules, and its desorptions mostly of weakly bound ones, near 200 K. The 55 free-energy barriers to desorption from metals were 22% off, mostly too high, which passes, but is no better than guessing one value for all (rev-vdW-DF2 was 30% off, mostly too low, and misses). Without Au and Ag r²SCAN+rVV10's error is 32%, which would miss. The 31 on bare oxides and graphite were 18% off, which passes (rev-vdW-DF2 was 29% off, and misses). The 20 prefactors of desorption were 1.5 decades off, mostly too high, which only just passes, but is no better than guessing one value for all. The 16 free-energy barriers to a first reaction on metals were 26% off, mostly too low, which misses (rev-vdW-DF2 was 26% off, mostly too low, and misses). The 14 free-energy barriers to a layer's decomposition on metals were 51% off, mostly too high, which misses, and is no better than guessing one value for all (rev-vdW-DF2 was 50% off, and misses). The worst was four times too high, in a perfect layer that left its fragments no free site, and 3 more layers gave no value. The 10 chances that a precursor reacts at a collision were 4.2 decades off, too high in 8, which misses, and is no better than guessing one value for all (rev-vdW-DF2 was 4.0 decades off, too high in 8, and misses). About half of those references are our estimates from the dose that saturates a face, whereas the calculation is for its best site. The 12 chances that H₂ or CH₄ reacts at a collision with a metal were 1.6 decades off, too high in 12, which passes (rev-vdW-DF2 was 1.0 decades off, too high in 10, and passes). The 43 full layers' densities were 27% off, which misses. On metals the outcome was right for 42 of 43 molecules that react on heating, and 18 of 27 that leave whole, which misses. Another 5 of its slowest cases hadn't ended. No rate was checked for a precursor of Mo, Ru or Hf, on a native oxide, or for any precursor on a layer. The methylated SiO₂ slab may not be in its lowest form. ", "definitions": "Energies are electronic ones, in eV, with no zero-point term. A binding energy, a top and a reaction energy count from the surface and the molecule apart, and are negative where they lie lower. A reaction's top is its highest saddle, or what stands in for one, and its products may lie higher still. Its barrier is that top above the whole molecule's bound state, as it's given. No barrier was searched between that state and the gas or a path's start, so the desorption barrier is taken as the binding's size. A reaction's values are those of the site where its path was followed, and its product may lie lower at another. A table of the fastest reaction's rates takes each method's own fastest at each temperature. A star marks what is bound to the surface, and ·H a molecule or ligand that has taken up a hydrogen.", "rates": {"about": "Rates are by transition-state theory, from each named method's energies on r²SCAN+rVV10's structures, with a value for each temperature. The spread is the range of the methods' logarithms. rev-vdW-DF2 and optB88-vdW are close kin, so their agreement shows little. Gases are ideal, with their translation, rigid rotation, symmetry number and spin. Calculated vibrations are r²SCAN+rVV10's harmonic ones, of the whole molecule and of the surface's light atoms that it engages. A small imaginary one counts as real, and any under 50 cm⁻¹ is raised to that. Estimated vibrations come from a rule of ours, which turns a gas's rigid motions into soft vibrations and is fitted to calculated ones, so their prefactors are only typical ones. On 919 calculated states, most of them outside that fit, it misses the free energy's thermal part by 12% on average (about 13-fold in a rate at 280 °C), and by far more with bulky ligands, so it's shifted to match a like calculated state where there is one. Every site is taken to cover 0.2 nm², to match the calculated one, to ignore its neighbours and to trap each molecule that strikes it while it's empty. Desorption follows from that by detailed balance. “At once” marks a constant over kT/h, about 10¹³ s⁻¹, where this theory fails and no spread is given. A reaction's rate is how fast an unreacted site is converted for good, if that were its only reaction. A product can fall back until its by-product leaves, or until a further step uses it up, which is assumed to take a second. Only the time that a site spends unreacted is counted, so a rate can exceed that step's. An H atom that splits off an arriving molecule on a metal is assumed not to return. The rate includes the wait for a molecule, so it can't exceed the collisions, and methods that all reach that limit may still differ on the barrier. Tunnelling, other conformers and a weakly bound molecule's free gliding are left out, so the spread isn't the whole error. These are single steps on an ideal face, and not rates of growth.", "celsius": [150, 250, 350], "pressures_Pa": {"precursor": 10}}, "surfaces": {"Cu(111)": {"is": "bare Cu(111)", "work_function_eV": {"r²SCAN+rVV10": 4.94}}, "methylated SiO₂": {"is": "amorphous SiO₂ with 4.1 Si–CH₃ per nm²", "note": "This is one patch of 1.5 nm² of one glass, whose sites differ from each other and from other patches'. It has strained small rings, and hollows about 5 Å deep. Its CH₃ are crowded, so taking one off can also release strain.", "slab's_band_edges_from_the_vacuum_eV": {"r²SCAN+rVV10": {"highest_filled": -7.25, "lowest_empty": -1.11}, "HSE06-D3(BJ)": {"highest_filled": -7.93, "lowest_empty": -0.94}}}}, "precursor_on_the_clean_surfaces": {"Cu(111)": {"cell": "1.48 nm², 108 atoms before the gas, 3×3 k-points and 540 eV", "whole_molecule": {"held_by": "no bond or hydrogen bond, going by distances", "shortest_distances_Å": {"its H to the face's Cu": 1.98}, "bader_charge_of_the_bound_molecule_e": 0.03, "binding_energy_eV": {"r²SCAN+rVV10": -1.19, "rev-vdW-DF2": -0.87, "optB88-vdW": -1.08, "spread": "0.32 eV (27%)"}, "vibrations": "calculated", "desorption": {"log10_prefactor_per_second_at_250_C": 18.1, "log10_rate_constant_per_second": {"r²SCAN+rVV10": [4.6, 7.2, 9.0], "rev-vdW-DF2": [8.3, 10.2, 11.5], "optB88-vdW": [5.9, 8.3, 9.8], "spread": [3.7, 3.0, 2.5]}}}, "fastest_reaction_by_r²SCAN+rVV10_at_250_C": {"equation": "Hf(MeCp)₂Me(OMe) → C₁₄H₁₉HfO* + H*, by C–H scission", "doubts": ["Some of these results are doubtful; see the notes after them."], "sort": "scission of one of its C–H bonds", "lengths_at_its_top_Å": {"C–H, parting": 1.7}, "bader_charge_of_the_gas's_atoms_at_its_end_e": -0.62, "barrier_eV": {"r²SCAN+rVV10": 1.13, "rev-vdW-DF2": 1.34, "optB88-vdW": 1.42, "spread": "0.29 eV (26%)"}, "reaction_energy_eV": {"r²SCAN+rVV10": -1.23, "rev-vdW-DF2": -0.53, "optB88-vdW": -0.6, "spread": "0.70 eV (57%)"}, "vibrations": "calculated", "log10_prefactor_per_second_at_250_C": 10.9, "notes_on_the_results": {"doubts": ["By r²SCAN+rVV10 at 250 °C its H could return within a second, so its rate holds only if that H is carried off.", "Its reaction energy is that of a lower form of the product, to which no way was calculated."]}}, "log10_rate_of_the_fastest_reaction_per_site_per_second": {"r²SCAN+rVV10": [-1.3, -1.9, -2.1], "rev-vdW-DF2": [-7.6, -6.8, -6.2], "optB88-vdW": [-6.1, -5.6, -5.2], "spread": [6.3, 4.9, 4.1]}, "other_reactions": [{"equation": "Hf(MeCp)₂Me(OMe) → Hf(MeCp)₂(OMe)* + Me*", "doubts": ["Some of these results are doubtful; see the notes after them."], "r²SCAN+rVV10": {"reaction_energy_eV": -1.2}, "notes_on_the_results": {"doubts": ["Its top is a constrained structure, and no saddle.", "At 250 °C its product mostly falls back."]}}]}, "methylated SiO₂": {"cell": "1.45 nm², 113 atoms before the gas, 1×1 k-points and 540 eV", "whole_molecule": {"held_by": "no bond or hydrogen bond, going by distances", "shortest_distances_Å": {"its H to the face's Si": 2.88}, "bader_charge_of_the_bound_molecule_e": 0.01, "binding_energy_eV": {"r²SCAN+rVV10": -0.72, "rev-vdW-DF2": -0.66, "optB88-vdW": -0.97, "HSE06-D3(BJ)": -0.87, "ωB97M-V": -0.83, "spread": "0.31 eV (43%)"}, "vibrations": "calculated", "desorption": {"log10_prefactor_per_second_at_250_C": 18.4, "log10_rate_constant_per_second": {"r²SCAN+rVV10": [11.0, 12.4, "at once"], "rev-vdW-DF2": [11.7, 13.0, "at once"], "optB88-vdW": [8.1, 10.1, 11.4], "HSE06-D3(BJ)": [9.3, 11.1, 12.2], "ωB97M-V": [9.7, 11.4, 12.5], "spread": [3.6, 2.9, null]}}}, "fastest_reaction_by_r²SCAN+rVV10_at_250_C": {"equation": "Hf(MeCp)₂Me(OMe) → Hf(MeCp)₂(OMe)* + Me*, opening one of the face's Si–O bonds", "doubts": ["Some of these results are doubtful; see the notes after them."], "sort": "scission of its Hf–Me bond", "lengths_at_its_top_Å": {"Hf–C, parting": 2.53, "O–Si, parting": 1.69, "Hf–O, forming": 2.4, "C–Si, forming": 2.24}, "bader_charge_of_the_gas's_atoms_at_its_end_e": 0.01, "barrier_eV": {"r²SCAN+rVV10": 2.02, "rev-vdW-DF2": 2.05, "optB88-vdW": 2.06, "HSE06-D3(BJ)": 2.1, "ωB97M-V": 1.97, "spread": "0.13 eV (6%)"}, "reaction_energy_eV": {"r²SCAN+rVV10": -0.95, "rev-vdW-DF2": -0.88, "optB88-vdW": -1.31, "HSE06-D3(BJ)": -1.08, "ωB97M-V": -1.12, "spread": "0.43 eV (45%)"}, "vibrations": "calculated", "log10_prefactor_per_second_at_250_C": 10.5, "notes_on_the_results": {"doubts": ["A path with a saddle 0.16 eV lower was passed over, for its poorer product or its other stages.", "Its reaction energy is that of a lower form of the product, to which no way was calculated."]}}, "log10_rate_of_the_fastest_reaction_per_site_per_second": {"r²SCAN+rVV10": [-20.7, -17.5, -15.3], "rev-vdW-DF2": [-21.8, -18.4, -16.1], "optB88-vdW": [-18.3, -15.5, -13.7], "HSE06-D3(BJ)": [-19.9, -16.9, -14.8], "ωB97M-V": [-18.8, -16.0, -14.0], "spread": [3.5, 2.9, 2.4]}}}, "comparison": {"about": "These are calculated steps on ideal slabs, and no forecast of whether or where a film grows, even where the methods agree. A rule that we built on such steps called 22 of 50 published cases of selective deposition rightly (44%), where always saying “no selectivity” gets 25. What follows comes from the same states as the rates above. The precursor's uptake is how often an empty site gains it for at least a second. Where the bound molecule stays that long, every collision is assumed to count, less any that a calculated saddle before that state turns back. Otherwise it's the collisions times the chance of its likeliest reaction that leaves its central atom there. It has a range where a product can fall back or carry that atom off, or where the whole molecule, if it ignored its neighbours, would fill most sites but leaves within a second, as the further step that uses that state up takes a second or no time. Where r²SCAN+rVV10 has a by-product leave within that second, its calculated exit is the further step, and gives no range.", "log10_of_the_precursor's_uptake_on_Cu(111)_over_that_on_methylated SiO₂": {"r²SCAN+rVV10": ["19.5 to 24.7", "15.6 to 20.6", "13.2 to 17.5"], "rev-vdW-DF2": ["14.2 to 22.5", "11.6 to 18.3", "9.8 to 15.5"], "optB88-vdW": ["12.1 to 20.3", "9.9 to 16.5", "8.4 to 14.0"], "spread": [7.4, 5.7, 4.8]}, "at_250_C": "By r²SCAN+rVV10, on Cu(111) the precursor is taken up by reacting (Hf(MeCp)₂Me(OMe) → C₁₄H₁₉HfO* + H*, by C–H scission), at about 10^-2 s⁻¹, or at very roughly 10^3 s⁻¹ if the product of another path (Hf(MeCp)₂Me(OMe) → Hf(MeCp)₂(OMe)* + Me*), which can fall back, is used up at once. On Cu(111) that holds only if the H that it loses doesn't return. On methylated SiO₂ the precursor is taken up by reacting (Hf(MeCp)₂Me(OMe) → Hf(MeCp)₂(OMe)* + Me*, opening one of the face's Si–O bonds), at under 10^-10 s⁻¹. On methylated SiO₂ that reaction may have an easier way than the one that is given, so the rate may be too low. Its calculated uptake is at least tenfold faster on Cu(111) by all 3 methods."}, "run_times": {"about": "Measured hours of all the calculations that this pair draws on, most of which other records share. A card is a GPU.", "programs": ["dft", "dft", "PET-MAD-S 1.6.0", "dft-python", "simple-dftd3 1.7"], "r²SCAN+rVV10": {"core_hours": 1675.56}, "rev-vdW-DF2": {"core_hours": 77.69}, "optB88-vdW": {"core_hours": 64.88}, "HSE06-D3(BJ)": {"core_hours": 20.44}, "ωB97M-V": {"core_hours": 35.63, "card_hours": 0.01}, "searches, and other runs": {"core_hours": 228.79, "card_hours": 0.04}}}